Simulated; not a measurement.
{"formula": "InSe3", "space_group": "P1", "property": "Seebeck coefficient against doping and temperature", "of": {"carriers": "holes"}, "method": {"name": "Boltzmann equation at a constant relaxation time, on r²SCAN's bands with spin–orbit coupling and without rVV10", "program": "The DFT code and BoltzTraP2 26.3.1", "known_error": "In our tests on 18 doped crystals with gaps under 1 eV in r²SCAN, it missed 76 measured coefficients by 24 μV/K in the median, and nine in ten by under 100. Our checks add no k-points between the lines that a note describes, so a value can occasionally be off by several times what they show, above all where many bands cross near an edge, as in a supercell."}, "notes": ["Each mass is that of one parabolic band with as many holes and the same conductivity or Seebeck coefficient. Those are of the holes alone, and count the undoped crystal's own among them.", "While one sign of carrier conducts, the coefficient depends on how the relaxation time changes with energy, and not on its length. The second set of values has scattering in proportion to the density of states, which in doped crystals missed measurements by more, nearly always falling short, and sometimes had the wrong sign.", "The highest power factor is sought among the dopings of 10¹⁷ to 10²¹ per cm³ that give the coefficient the carriers' own sign, and leave the Fermi level within 0.5 eV of the gap.", "Doping only moves the Fermi level in the static crystal's bands, which is crude at 10²¹ per cm³. Phonon drag and polarons are left out, and whether the crystal can be so doped or so heated isn't calculated."], "caution": "Some of these results are doubtful; see the notes after them.", "structure": {"cell": {"a": 4.08, "b": 6.962, "c": 8.953, "alpha": 69.69, "beta": 78.94, "gamma": 77.81}, "sites": [["In", "1a", 0, 0, 0], ["In", "1a", 0.4384, 0.7102, 0.3878], ["Se", "1a", 0.03, 0.6368, 0.2178], ["Se", "1a", 0.0359, 0.0206, 0.7051], ["Se", "1a", 0.2864, 0.4695, 0.6763], ["Se", "1a", 0.3289, 0.1021, 0.3473], ["Se", "1a", 0.3964, 0.2156, 0.0603], ["Se", "1a", 0.8138, 0.7211, 0.724]], "relaxed_in": "r²SCAN+rVV10", "starting_structure": "a calculated one from the Alexandria database"}, "values": {"net_doping_per_cm3": [1e+18, 1e+19, 1e+20, 1e+21], "seebeck_coefficient_microvolt_per_K": {"300 K": [623, 426, 237, 62], "600 K": [689, 494, 296, 97], "900 K": [-1, 498, 323, 122]}, "seebeck_coefficient_with_scattering_by_density_of_states_microvolt_per_K": {"300 K": [540, 344, 174, 80], "600 K": [641, 473, 282, 110], "900 K": [-431, 373, 318, 123]}, "seebeck_coefficient_by_axis_microvolt_per_K": {"best conducting": {"300 K": [636, 439, 249, 65], "600 K": [698, 500, 302, 98], "900 K": [412, 517, 324, 119]}, "second": {"300 K": [592, 395, 208, 51], "600 K": [666, 476, 279, 96], "900 K": [-395, 447, 318, 130]}, "third": {"300 K": [585, 388, 200, 38], "600 K": [641, 463, 267, 83], "900 K": [-400, 358, 318, 147]}}, "conductivity_over_relaxation_time_1e18_per_ohm_m_s": {"300 K": [0.019, 0.19, 1.9, 16], "600 K": [0.017, 0.16, 1.6, 14], "900 K": [0.039, 0.15, 1.5, 13]}, "conductivity_over_relaxation_time_by_axis_1e18_per_ohm_m_s": {"best conducting": {"300 K": [0.041, 0.41, 4.1, 38], "600 K": [0.038, 0.38, 3.8, 34], "900 K": [0.058, 0.35, 3.4, 31]}, "second": {"300 K": [0.013, 0.13, 1.2, 7.4], "600 K": [0.0094, 0.093, 0.9, 7.0], "900 K": [0.045, 0.083, 0.77, 6.6]}, "third": {"300 K": [0.0031, 0.031, 0.27, 1.4], "600 K": [0.002, 0.02, 0.19, 1.3], "900 K": [0.015, 0.018, 0.16, 1.3]}}, "undoped_seebeck_coefficient_microvolt_per_K": {"600 K": -512, "900 K": -360}, "undoped_seebeck_coefficient_with_scattering_by_density_of_states_microvolt_per_K": {"600 K": -722, "900 K": -483}, "undoped_seebeck_coefficient_by_axis_microvolt_per_K": {"best conducting": {"600 K": -758, "900 K": -546}, "second": {"600 K": -44, "900 K": 12}, "third": {"600 K": -630, "900 K": -483}}, "undoped_conductivity_over_relaxation_time_1e18_per_ohm_m_s": {"600 K": 0.0017, "900 K": 0.05}, "undoped_conductivity_over_relaxation_time_by_axis_1e18_per_ohm_m_s": {"best conducting": {"600 K": 0.0026, "900 K": 0.078}, "second": {"600 K": 0.0016, "900 K": 0.047}, "third": {"600 K": 0.00085, "900 K": 0.025}}, "undoped_carriers_of_each_sign_per_cm3": {"600 K": 1.9e+16, "900 K": 6.5e+17}, "fermi_level_below_the_valence_band_top_eV": {"300 K": [-0.12, -0.05, 0.01, 0.12], "600 K": [-0.29, -0.18, -0.05, 0.12], "900 K": [-0.47, -0.31, -0.13, 0.1]}, "conductivity_mass_in_electron_masses": {"300 K": [1.5, 1.5, 1.5, 1.8], "600 K": [1.7, 1.7, 1.7, 2.0], "900 K": [1.9, 1.9, 1.9, 2.2]}, "seebeck_mass_in_electron_masses": {"300 K": [2.7, 2.8, 2.8, 2.1], "600 K": [2.3, 2.3, 2.3, 1.7], "900 K": [null, 1.9, 1.9, 1.5]}, "highest_power_factor_over_relaxation_time_1e10_W_per_m_K2_s": {"300 K": 13, "600 K": 20, "900 K": 23}, "doping_at_that_power_factor_per_cm3": {"300 K": 3e+20, "600 K": 4e+20, "900 K": 5e+20}, "seebeck_coefficient_at_that_power_factor_microvolt_per_K": {"300 K": 159, "600 K": 184, "900 K": 186}, "gap_of_these_bands_eV": 0.87}, "ground_state": {"method": "r²SCAN+rVV10", "program": "dft", "energy_above_hull_meV_per_atom": 63, "magnetic_order": "none"}, "notes_on_the_results": {"notes": ["The undoped crystal's own electrons and holes change the coefficient by 10 μV/K or more up to 10¹⁹ per cm³ at 900 K, and the second set's often at heavier doping and lower temperature too. Those values, of which some even have their sign reversed, hang on the gap, and on giving electrons and holes the same relaxation time. r²SCAN usually makes a gap too narrow. HSE06 gives these bands a gap of 1.38 eV.", "The bands have a gap of 0.87 eV, against a gap of 0.93 eV without spin–orbit coupling.", "Within 0.3 eV of their top, the valence bands have maxima at a point near k = (0.03, 0.42, −0.27) (2 valleys, in one spin–orbit branch), at Γ (one valley, 0.04 eV lower) and at a point near k = (0.01, 0.33, −0.35) (2 valleys, in one spin–orbit branch, 0.05 eV lower). Here k is in the reciprocal axes of the conventional cell. Valleys with a barrier of under 15 meV between them count as one. Where the coupling parts the spins, a valley that is named for a point may lie beside it. Where two bands cross, the interpolation can make the crossing look like a valley.", "The sums count the calculated bands' states within 1.2 eV of the band edges, with BoltzTraP2's limit on the Fermi function's argument (fd._FD_XMAX) set to 60. For the second set, our script finds the mean squared velocity at each energy in bins of 0.005 meV, on up to eight randomly shifted k-meshes.", "BoltzTraP2 interpolated the bands from 2,843 k-points that symmetry leaves distinct, and misses further points near the edges by about 1 meV. The crystal's lattice planes lie up to 8.3 Å apart, so each k-point near a band edge was put on a line of 16 across the zone, at right angles to those planes. As a check, the sums were repeated with lines of half as many, and with a Fourier series that is smoother from one line to the next, each time with other random shifts. That changes the given tables of Seebeck coefficients and conductivities by 4% or less, with a coefficient's size taken as at least 86 μV/K and at most 500. A Seebeck mass is also null where the coefficient is under 10 μV/K in size.", "The undoped values hang on the gap, and the coefficient above all on the assumption that electrons and holes have the same relaxation time. At 600 K they hold only for a perfect crystal, since a real one's defects can outnumber so few carriers. At 300 K so few carriers cross the gap that they aren't given.", "The values without an axis are for grains of all orientations side by side. In so low a symmetry the axes are the conductivity's principal ones, which are found anew at each doping and temperature. It can conduct under 5% as well along the third as it does at best, so the coefficient there is of little use, and a few carriers of the other sign can set it.", "The remaining notes are on the crystal's structure and ground state.", "At its size, the gap in r²SCAN+rVV10 is typically 20 to 40% too narrow, by our tests, and can be under half the real one."]}, "run_times": {"this_property": ["r²SCAN single point, 2 runs (8 atoms): 11 s (48 k-points) and 47 s (160 k-points) on 4 vCPUs (Intel Xeon).", "r²SCAN single point with band energies, 3 runs (8 atoms, 48 k-points): from 12 s (bands at 47 k-points) to 39 s (bands at 153 k-points) on 4 vCPUs, summing to 78 s.", "r²SCAN+SOC single point with band energies, 3 runs (8 atoms, 48 k-points): from 32 s (bands at 82 k-points) to 84 s (bands at 273 k-points) on 16 vCPUs (AMD EPYC), summing to 3.3 min.", "r²SCAN+SOC single point with band energies, 10 runs (8 atoms, 48 k-points): from 65 s to 9.2 min (both of those: bands at 226 k-points) on 16 vCPUs (Intel Xeon), summing to 34 min.", "BoltzTraP2, band interpolation and Boltzmann transport, 3 runs (8 atoms, 14 bands): from 23 s (1,423 irreducible k-points) to 62 s (2,843 irreducible k-points) on 4 vCPUs (Intel Xeon), summing to 2.2 min.", "BoltzTraP2, band interpolation and search for valleys (8 atoms, 14 bands, 584 irreducible k-points): 5 s on 4 vCPUs (Intel Xeon).", "Together these used 10 vCPU-hours."]}}